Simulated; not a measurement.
{"formula": "Al2O3", "space_group": "R-3c", "property": "a dopant's or impurity's charge states, levels and formation energy", "of": {"defect": "Mn on Al's site"}, "series": ["Guests on Al's site in Al2O3 (R-3c)", "Mn on Al's site in different crystals"], "results": {"r²SCAN": {"method": {"name": "r²SCAN supercell at one k-point, searched from several starting structures in PBEsol, corrected for its size, and set against HSE06's band edges, with the energies of the states that are stable or nearly so from a larger supercell of 190 atoms", "program": "VASP 6.6.1 for the supercells and the alignment of the band edges, and our DFT code for the host's permittivities, gap in HSE06 and competing phases, with our own scripts for the search, the relaxations and the size correction", "known_error": "As it's run here, against 45 measured levels of 3d metals on a site (19 in Si or Ge), this method was 0.21 eV off on average, or 17% of the gap (101% at worst), and mostly too high, where guessing mid-gap is 24% off. Any that it didn't find in the gap (8) count as at its edge. That missed our pass mark, since it often mistook the change from one guest to another. As it's run here, 30 levels of 3d metals were 0.19 eV from measured ones on average, or 22% of their mean depth, and mostly too high. Any that it didn't find in the gap (1) count as at its edge. The tests of the method as it's run here weren't blind: the calculation, and our rules for which values count, were refined after results on those cases had been seen, though nothing was fitted to them. With earlier builds and no larger supercell, a blind test passed our mark on 28 levels of Ti to Cu, nearly all in tetrahedral semiconductors, whose depths were 0.18 eV from measured ones on average (21% of the mean depth), though both in gaps of over 3.5 eV were 0.8 eV too high. Formation energies were checked only for 8 interstitial 3d metals in Si, and were 0.43 eV (16%) from measured ones on average, and mostly too low.", "formation_energies": "They are VASP's, all lowered by 0.13 eV, which is our DFT code's difference from it on single points at a charge of 0, each with its own elements. That is because VASP's PAW files here are lighter."}, "values": {"host_band_gap_in_HSE06_eV": 8.11, "stable_charges": [1, 0, -1], "further_charges_may_be_stable": true, "transition_levels": [{"charges": "+1/0", "above_valence_band_eV": 3.29, "below_conduction_band_eV": 4.82}, {"charges": "0/-1", "above_valence_band_eV": 4.26, "below_conduction_band_eV": 3.85}], "formation_energy_with_fermi_level_at_valence_band_top_eV": {"+1": -2.61, "0": 0.68, "-1": 4.94, "-2": 13.55}, "formation_energy_with_fermi_level_in_mid_gap_eV": 0.68, "growth_for_these_energies": {"favours_the_defect": "most", "chemical_potentials_from_elements_at_0_K_eV": {"Mn": -2.46, "Al": -5.38}, "in_equilibrium_with": ["solid Mn₅O₈ from the Materials Project", "solid Mn₃O₄"]}, "unpaired_electrons": {"+1": 3, "0": 4, "-1": 5}, "capture_of_a_carrier": {"charge_before": -1, "captures": "hole", "zero_phonon_line_eV": 4.26, "relaxation_energy_eV": 1.46, "mean_phonon_energy_meV": 72, "huang_rhys_factor": 20.2, "classical_barrier_to_nonradiative_capture_eV": 1.33, "emission_peak_if_radiative_eV": 2.79, "emission_width_at_300_K_eV": 0.81}}, "bader_charges": {"method": "Bader's partition of r²SCAN's density in our DFT code, on VASP's structures and spins, in units of e. They are usually much smaller than formal charges.", "by_the_cell's_charge": {"+1": {"guest": 2.01, "atom_that_it_replaces": 2.6, "nearest_neighbours": [{"element": "O", "count": 6, "mean_charge": -1.51, "in_the_perfect_crystal": -1.73}]}, "0": {"guest": 1.82, "atom_that_it_replaces": 2.6, "nearest_neighbours": [{"element": "O", "count": 6, "mean_charge": -1.61, "in_the_perfect_crystal": -1.73}]}, "−1": {"guest": 1.48, "atom_that_it_replaces": 2.6, "nearest_neighbours": [{"element": "O", "count": 6, "mean_charge": -1.69, "in_the_perfect_crystal": -1.73}]}}}, "second_code": {"method": "Our DFT code repeated the stable states in r²SCAN as single points on VASP's structures and spins, with its own PAW files and its own energies of the elements. It then searched each for a lower electronic state, with the spin free and the atoms held. The structures, the band edges, any change in a larger supercell and any hydrogen-like estimate are taken from the first calculation, so those aren't checked.", "levels_above_valence_band": {"(+1/0)": {"VASP_eV": 3.29, "dft_eV": 3.37, "difference_as_percent_of_the_gap": 1.0}, "(0/−1)": {"VASP_eV": 4.26, "dft_eV": 4.32, "difference_as_percent_of_the_gap": 0.8}}, "formation_energy_from_the_elements_in_mid_gap": {"VASP_eV": 3.74, "dft_eV": 3.61, "difference_as_percent": -3.5}, "search_by_charge": {"+1": "It found no state more than 0.05 eV lower.", "0": "It found no state more than 0.05 eV lower.", "−1": "It found no state more than 0.05 eV lower."}}}, "HSE06": {"method": {"name": "HSE06 supercell at one k-point, with the atoms relaxed from where r²SCAN left them after a search in PBEsol, and also from where the other hybrid did, and corrected for its size, with r²SCAN's changes of energy in a larger supercell of 190 atoms", "program": "Our DFT code, after the semilocal runs in VASP 6.6.1, with our own scripts for the search, the relaxations and the size correction", "known_error": "As it's run here, against 45 measured levels of 3d metals on a site (19 in Si or Ge), this method was 0.18 eV off on average, or 16% of the gap (101% at worst), where guessing mid-gap is 24% off. Any that it didn't find in the gap (7) count as at its edge. That missed our pass mark, since it often mistook the change from one guest to another. As it's run here, 30 levels of 3d metals were 0.18 eV from measured ones on average, or 21% of their mean depth. Any that it didn't find in the gap (5) count as at its edge. The tests of the method as it's run here weren't blind: the calculation, and our rules for which values count, were refined after results on those cases had been seen, though nothing was fitted to them."}, "values": {"host_band_gap_eV": 8.12, "stable_charges": [1, 0, -1], "transition_levels": [{"charges": "+1/0", "above_valence_band_eV": 2.69, "below_conduction_band_eV": 5.43}, {"charges": "0/-1", "above_valence_band_eV": 3.87, "below_conduction_band_eV": 4.25}], "capture_of_a_carrier": {"charge_before": 0, "captures": "electron", "zero_phonon_line_eV": 4.25, "relaxation_energy_eV": 1.68, "mean_phonon_energy_meV": 87, "huang_rhys_factor": 19.4, "classical_barrier_to_nonradiative_capture_eV": 0.98, "emission_peak_if_radiative_eV": 2.57, "emission_width_at_300_K_eV": 0.93}}}, "DD-RSH-CAM": {"method": {"name": "DD-RSH-CAM supercell at one k-point, with the atoms relaxed from where r²SCAN left them after a search in PBEsol, and corrected for its size, with r²SCAN's changes of energy in a larger supercell of 190 atoms", "program": "Our DFT code, after the semilocal runs in VASP 6.6.1, with our own scripts for the search, the relaxations and the size correction", "known_error": "As it's run here, against 42 measured levels of 3d metals on a site (19 in Si or Ge), this method was 0.23 eV off on average, or 19% of the gap (89% at worst), where guessing mid-gap is 24% off. Any that it didn't find in the gap (7) count as at its edge. That missed our pass mark, since it often mistook the change from one guest to another. It gave no value for 3 more. As it's run here, 27 levels of 3d metals were 0.44 eV from measured ones on average, or 51% of their mean depth. We count that as a miss. Any that it didn't find in the gap (7) count as at its edge. It gave no value for 3 more, which may be the harder ones. The tests of the method as it's run here weren't blind: the calculation, and our rules for which values count, were refined after results on those cases had been seen, though nothing was fitted to them."}, "values": {"host_band_gap_eV": 9.99, "stable_charges": null, "transition_levels": [{"charges": "+1/0", "above_valence_band_eV": null, "below_conduction_band_eV": null}, {"charges": "0/-1", "above_valence_band_eV": null, "below_conduction_band_eV": null}]}}}, "agreement": "The functionals r²SCAN and HSE06 agree that this defect can turn positive (a donor level) or negative (an acceptor level), and that it is stable at a charge of +1, 0 and −1. A level counts here however deep it is, and needn't dope the crystal. Further charges may be stable in r²SCAN. The defect has no settled list of charges in DD-RSH-CAM. Of the levels that can be compared, (+1/0) differs most: r²SCAN and HSE06 put it 41% and 33% of the way up their gaps, and differ by 8% of the gap. Levels that aren't settled in DD-RSH-CAM are left out of this comparison, and may differ more. These results aren't independent: the hybrids start from r²SCAN's structures and spins, or from each other's, and try no other charge, and r²SCAN takes HSE06's band edges. At a charge of +4 their spins differ, with a net moment of 0 μB in r²SCAN, 4 μB in HSE06 and 4 μB in DD-RSH-CAM.", "formation_energy_from_the_elements_in_mid_gap": {"about": "The guest comes from its element at 0 K, and any atom that it replaces returns to its own, so no compound limits their chemical potentials. The Fermi level is in the middle of HSE06's gap, and each method has its own lowest charge there. The elements have r²SCAN's structures and magnetic orders in each method, but for weak moments and moves worth under 0.05 eV, and any change that r²SCAN found in a larger supercell is added in each. Unless it's noted otherwise, the r²SCAN and rev-vdW-DF2 values are VASP's, shifted by our DFT code's difference from it on single points in r²SCAN. The HSE06 value comes from the same code and supercells as its levels, with no dispersion forces. The rev-vdW-DF2 value comes from single points in VASP on r²SCAN's structures and spins, at each charge within 0.5 eV of the lowest in r²SCAN. HSE06's and rev-vdW-DF2's formation energies haven't been checked against measurements. The charge in mid-gap is 0 in r²SCAN, −1 in HSE06, 0 in rev-vdW-DF2. HSE06's value rests on elemental Mn, and a hybrid is poorly suited to a magnetic metal.", "r²SCAN": {"program": "VASP, shifted towards our DFT code", "charge": 0, "energy_eV": 3.61}, "HSE06": {"program": "our DFT code", "charge": -1, "energy_eV": 3.04, "by_charge_with_fermi_level_at_valence_band_top_eV": {"+1": 0.54, "0": 3.23, "−1": 7.1}}, "rev-vdW-DF2": {"program": "VASP, shifted towards our DFT code", "charge": 0, "energy_eV": 4.17}, "agreement": {"on_the_sign": "they agree", "spread_eV": 1.13, "spread_as_percent_of_the_mean_size": 31}}, "explaining_quantities": {"about": "These are for the first supercell, and the charges that came out stable, except those whose energy is only an estimate. Each functional relaxes from the last one's structure, and stops once it's predicted to gain under 8 meV more (16 in r²SCAN, after its first step), so distances may be a few hundredths of an Å off its own minimum, or still the last one's. One k-point can split bonds that should be equal, by as much as 6% for a soft centre in a narrow gap, and so a splitting of that size doesn't show a real distortion. A guest's move off its site may be false too. Orbitals are Kohn–Sham ones at the supercell's one k-point, which misses the band edges, and count from that functional's own valence-band top with no correction for the cell's charge, so they aren't transition levels. The nearest atoms needn't all be bonded.", "host_band_edges_on_r²SCAN's_structure_with_the_mean_potentials_aligned": {"r²SCAN": {"valence_band_top_eV": 0.0, "conduction_band_bottom_eV": 7.15}, "HSE06": {"valence_band_top_eV": -0.88, "conduction_band_bottom_eV": 7.23}}, "host_static_permittivity_in_r²SCAN_principal_values": [9.4, 9.4, 11.4], "r²SCAN": {"moments_and_shares": "within VASP's atomic spheres", "nearest_atoms_of_the_replaced_atom_Å": {"O": [1.86, 1.86, 1.86, 1.97, 1.97, 1.97]}, "by_charge": {"+1": {"no_atom_moved_in_this_functional": true, "nearest_atoms_Å": {"O": [1.87, 1.87, 1.86, 1.93, 1.93, 1.94]}, "guest_off_its_site_Å": 0.07, "largest_move_of_a_host_atom_Å": 0.06, "the_cell's_moment_μB": 3, "moment_on_the_guest_μB": 2.83, "highest_filled_orbital": {"eV": -0.15, "percent_on_the_guest": 3}, "lowest_empty_orbital": {"eV": 2.91, "percent_on_the_guest": 63}}, "0": {"no_atom_moved_in_this_functional": true, "nearest_atoms_Å": {"O": [1.88, 1.9, 1.98, 1.99, 2.01, 2.13]}, "guest_off_its_site_Å": 0.02, "largest_move_of_a_host_atom_Å": 0.15, "the_cell's_moment_μB": 4, "moment_on_the_guest_μB": 3.67, "highest_filled_orbital": {"eV": 2.55, "percent_on_the_guest": 63}, "lowest_empty_orbital": {"eV": 3.32, "percent_on_the_guest": 67}}, "-1": {"nearest_atoms_Å": {"O": [1.98, 1.98, 1.98, 2.21, 2.21, 2.22]}, "guest_off_its_site_Å": 0.19, "largest_move_of_a_host_atom_Å": 0.21, "the_cell's_moment_μB": 5, "moment_on_the_guest_μB": 4.47, "highest_filled_orbital": {"eV": 3.41, "percent_on_the_guest": 74}, "lowest_empty_orbital": {"eV": 7.01, "percent_on_the_guest": 94}}}}, "HSE06": {"moments_and_shares": "Hirshfeld's and Voronoi's, in our DFT code", "nearest_atoms_of_the_replaced_atom_Å": {"O": [1.86, 1.86, 1.86, 1.97, 1.97, 1.97]}, "by_charge": {"+1": {"nearest_atoms_Å": {"O": [1.86, 1.86, 1.86, 1.92, 1.92, 1.92]}, "guest_off_its_site_Å": 0.06, "largest_move_of_a_host_atom_Å": 0.07, "the_cell's_moment_μB": 3, "moment_on_the_guest_μB": 2.81, "highest_filled_orbital": {"eV": -0.16, "percent_on_the_guest": 0}, "lowest_empty_orbital": {"eV": 4.25, "percent_on_the_guest": 56}}, "0": {"nearest_atoms_Å": {"O": [1.89, 1.91, 1.97, 2.0, 2.0, 2.12]}, "guest_off_its_site_Å": 0.01, "largest_move_of_a_host_atom_Å": 0.16, "the_cell's_moment_μB": 4, "moment_on_the_guest_μB": 3.6, "highest_filled_orbital": {"eV": 1.84, "percent_on_the_guest": 44}, "lowest_empty_orbital": {"eV": 4.84, "percent_on_the_guest": 63}}, "-1": {"nearest_atoms_Å": {"O": [1.98, 1.98, 1.98, 2.21, 2.21, 2.21]}, "guest_off_its_site_Å": 0.19, "largest_move_of_a_host_atom_Å": 0.2, "the_cell's_moment_μB": 5, "moment_on_the_guest_μB": 4.42, "highest_filled_orbital": {"eV": 2.87, "percent_on_the_guest": 60}, "lowest_empty_orbital": {"eV": 8.84, "percent_on_the_guest": 71}}}}, "DD-RSH-CAM": {"moments_and_shares": "Hirshfeld's and Voronoi's, in our DFT code", "nearest_atoms_of_the_replaced_atom_Å": {"O": [1.86, 1.86, 1.86, 1.97, 1.97, 1.97]}, "by_charge": {"+4": {"is_settled": false, "nearest_atoms_Å": {"O": [1.83, 1.85, 1.86, 1.9, 1.9, 1.91]}, "guest_off_its_site_Å": 0.14, "largest_move_of_a_host_atom_Å": 0.17, "the_cell's_moment_μB": 4, "moment_on_the_guest_μB": 2.99, "highest_filled_orbital": {"eV": -0.13, "percent_on_the_guest": 0}, "lowest_empty_orbital": {"eV": 4.18, "percent_on_the_guest": 2}}, "+1": {"is_settled": false, "nearest_atoms_Å": {"O": [1.86, 1.86, 1.87, 1.9, 1.91, 1.91]}, "guest_off_its_site_Å": 0.08, "largest_move_of_a_host_atom_Å": 0.08, "the_cell's_moment_μB": 3, "moment_on_the_guest_μB": 3.0, "highest_filled_orbital": {"eV": -0.17, "percent_on_the_guest": 0}, "lowest_empty_orbital": {"eV": 6.25, "percent_on_the_guest": 56}}, "0": {"is_settled": false, "nearest_atoms_Å": {"O": [1.89, 1.91, 1.96, 1.99, 2.01, 2.11]}, "guest_off_its_site_Å": 0.01, "largest_move_of_a_host_atom_Å": 0.16, "the_cell's_moment_μB": 4, "moment_on_the_guest_μB": 3.69, "highest_filled_orbital": {"eV": 1.0, "percent_on_the_guest": 26}, "lowest_empty_orbital": {"eV": 7.43, "percent_on_the_guest": 66}}, "-1": {"is_settled": false, "nearest_atoms_Å": {"O": [1.99, 1.99, 1.99, 2.2, 2.2, 2.21]}, "guest_off_its_site_Å": 0.18, "largest_move_of_a_host_atom_Å": 0.21, "the_cell's_moment_μB": 5, "moment_on_the_guest_μB": 4.52, "highest_filled_orbital": {"eV": 1.98, "percent_on_the_guest": 46}, "lowest_empty_orbital": {"eV": 11.08, "percent_on_the_guest": 2}}}}}, "structure": {"host": {"relaxed_in": "r²SCAN", "relaxed_by": "our DFT code", "cell": {"a": 4.759, "c": 12.996}, "sites": [["Al", "12c", 0, 0, 0.1481], ["O", "18e", 0.3064, 0, 0.25]], "starting_structure": "a measured one from the Crystallography Open Database"}, "defect_in_r²SCAN": {"supercell_vectors_Å": [[-4.759, -8.244, 0.0], [-9.519, 0.0, 0.0], [-4.759, -2.748, -8.664]], "the_16_nearest_atoms_from_the_guest_by_charge_Å": {"+1": [["O", 0.9, 1.37, -0.89], ["O", -1.64, 0.1, -0.89], ["O", 0.73, -1.47, -0.89], ["O", 1.46, 0.02, 1.27], ["O", -0.72, -1.27, 1.27], ["O", -0.74, 1.26, 1.27], ["Al", 0.0, 0.0, 2.65], ["Al", 0.0, -2.78, 0.42], ["Al", 2.41, 1.39, 0.42], ["Al", -2.41, 1.39, 0.42], ["O", -1.45, -2.75, -0.9], ["O", 3.1, 0.12, -0.9], ["O", -1.66, 2.63, -0.9], ["Al", 2.4, -1.37, -1.76], ["Al", -2.38, -1.39, -1.76], ["Al", -0.02, 2.76, -1.76]], "0": [["O", 0.76, -1.51, -0.83], ["O", 0.96, 1.41, -0.83], ["O", -0.73, 1.27, 1.33], ["O", -1.79, 0.12, -0.86], ["O", -0.71, -1.29, 1.37], ["O", 1.55, 0.03, 1.46], ["Al", 0.04, 0.0, 2.67], ["Al", -2.4, 1.37, 0.48], ["Al", 0.01, -2.76, 0.5], ["Al", 2.39, 1.37, 0.52], ["O", -1.45, -2.74, -0.82], ["O", 3.11, 0.11, -0.82], ["O", -1.65, 2.64, -0.83], ["Al", -0.01, 2.76, -1.67], ["Al", -2.4, -1.38, -1.68], ["Al", 2.4, -1.37, -1.68]], "-1": [["O", 1.04, 1.54, -0.69], ["O", -1.85, 0.13, -0.69], ["O", 0.82, -1.67, -0.69], ["O", -0.79, 1.31, 1.6], ["O", 1.53, 0.03, 1.6], ["O", -0.74, -1.34, 1.6], ["Al", 0.0, 0.0, 2.76], ["Al", 0.01, -2.74, 0.68], ["Al", -2.37, 1.36, 0.68], ["Al", 2.37, 1.38, 0.68], ["Al", -2.41, -1.38, -1.5], ["Al", 2.4, -1.39, -1.5], ["Al", 0.0, 2.78, -1.5], ["O", -1.46, -2.74, -0.65], ["O", 3.1, 0.11, -0.65], ["O", -1.64, 2.63, -0.65]]}}}, "notes": {"on all the methods": ["Charges from +4 to −2 were calculated, in a supercell of 80 atoms whose images lie 9.5 Å apart. There, at one mean-value k-point, away from Γ, VASP relaxed 60 defect structures with PBEsol, and then, with r²SCAN, the best at each charge that the defect held. A relaxation stops, often at its first step in the second functional, once it is predicted to gain under 4 meV more in the first or 8 meV in the second (16 after its first step), and that gain is counted. One that runs out of steps may have up to 50 meV left. The size correction (after Kumagai and Oba) uses a static permittivity of 9.4 to 11.4 by axis. Of the structures in PBEsol, 12 began from random distortions, at charges of +1, 0 and −1. Where PBEsol left other forms near the best there, the lowest few were relaxed in r²SCAN too. Last, two in PBEsol began from the best structure of a nearby charge. That stage found no clearly lower state that is counted.", "Only the nearest neighbours are listed, so longer bonds may be left out.", "Every value leaves out spin–orbit coupling, which in r²SCAN hardly changes the host's gap.", "The host was relaxed with its symmetry kept. On a coarser k-mesh that both codes took, VASP's gap with the supercell's PAW files differs from our DFT code's in HSE06 by −0.025 eV (−0.3%), and in DD-RSH-CAM by −0.117 eV (−1.2%). The conduction-band bottom is set by our DFT code's gap, so depths below it from VASP's cells would change by as much against VASP's own.", "DD-RSH-CAM's share of exact exchange comes from the electronic permittivity in r²SCAN, and wasn't made self-consistent. Fitted to the screening in the random-phase approximation on r²SCAN's bands, its inverse range is 1.56 Å⁻¹.", "The search can still miss a lower structure. In 91 settled defects of a random sample, twelve further random starting structures at each charge that they held lowered the least energy at some Fermi level by over 0.1 eV in 11, in r²SCAN's first supercell. The median of those falls was 0.4 eV (17% of the gap), and the largest 1.9 eV. Counting unstable charges too, 27 of 424 states fell by over 0.1 eV. This record's values include no such further random structures.", "To scale any error here, 0.1 eV is 1.2% of this crystal's gap in HSE06. The tests and other runs of ours that the methods' notes cite mostly used earlier builds of the programs."], "on r²SCAN": ["Aligned by the mean electrostatic potential, HSE06's valence-band top lies 0.88 eV below r²SCAN's, and its conduction-band bottom 0.07 eV above r²SCAN's, whose gap is 7.15 eV with the supercell's settings. Unless it is said below, a deep level stays put while those edges move, so its depth changes by that edge's shift.", "With r²SCAN, VASP also relaxed the states that are stable or nearly so in a larger supercell, of 190 atoms whose images lie 12.7 Å apart, and corrected them likewise. That changed their energies by −0.01 eV at +1, −0.01 eV at 0 and −0.06 eV at −1. The results include those changes, while the structures and the relaxation that follows a capture are the first cell's. Any other charge takes the change of the nearest one that was repeated. Counting from the valence-band top, the first cell alone gave (+1/0) at 3.28 eV; (0/−1) at 4.31 eV.", "At a charge of +1, with three unpaired electrons and 95% of the atoms' spin on one Mn, it has 6 O at 1.86 to 1.94 Å, where Al had 6 O at 1.86 to 1.97 Å. At a charge of 0, with four unpaired electrons and 94% of the atoms' spin on one Mn, it has 6 O at 1.88 to 2.13 Å, where Al had 6 O at 1.86 to 1.97 Å. At a charge of −1, with five unpaired electrons and 94% of the atoms' spin on one Mn, it has 6 O at 1.98 to 2.22 Å, where Al had 6 O at 1.86 to 1.97 Å.", "At a charge of −1 the defect can capture a hole from the valence-band top, which frees 4.26 eV. The atoms then move, by 1.9 amu^½ Å in mass-weighted distance, and give 1.46 eV to phonons, so the emission peaks at 2.79 eV. Of that relaxation, 0.49 eV is the correction for the cell's size, mostly for the ions' polarisation beyond it. The motion and its forces are only those within the cell. By the forces that set off that motion, the phonons' mean energy is 72 meV, and so the Huang–Rhys factor is 20. That makes the band 0.77 eV wide at half its height in the cold, and 0.81 eV at 300 K. The two states' parabolas cross 1.3 eV up, which is the classical barrier to capture without light. Any error in HSE06's gap passes into these energies. Stiff modes rule the phonons' mean energy, so the Huang–Rhys factor is a lower bound. This isn't the light of a transition within Mn's own d or f shells, which wasn't calculated. The hole is taken from its band's edge, though by this method it first traps itself in this crystal, by 0.80 eV, which would lower the zero-phonon line by as much. In our tests of an earlier version of this method in GaN, emission peaks were 0.15 to 0.9 eV too low, or 4 to 26% of its gap.", "Where Mn has a partly filled d or f shell, its levels are less sure, since r²SCAN misplaces such a shell. At a charge of +4 a state with four unpaired electrons lay lowest in PBEsol, but had some of its charge in a band. So the one that was kept, with no unpaired electrons, may be an excited state, and that charge more stable than it seems.", "No formation energy is given at a charge of +4, where the spin that lay lowest in PBEsol had some of its charge in a band, so that the one that was kept may be an excited state.", "O₂ is taken as no richer than at 1000 K and 1 bar, and all else is at 0 K. With the Fermi level less than 2.61 eV above the valence-band top, or less than 3.17 eV below the conduction-band bottom, its energy is below zero, so it would form until it had pushed the Fermi level back.", "HSE06 often makes so wide a gap too narrow, by a few tenths of an eV or, in the widest, by over 2 eV, so levels may lie further from one edge or both than is given, and one just inside the true gap may be missed. The edges' error also passes into the formation energies of charged states, and of those with a shallow or localised carrier.", "The chemical potentials rest on energies at 0 K in r²SCAN, by our DFT code, of the elements, the host and any competing phases, each relaxed within its symmetry and searched for lower magnetic states in small cells. Those phases were picked from lists of known and predicted crystals by earlier calculations and learned potentials' estimates, so one may have been missed. Unmeasured cells that seem to be only the host with a little of the guest weren't counted."], "on HSE06": ["Our DFT code then relaxed the perfect cell and seven of the defect's structures in HSE06, on the same lattice. The perfect cell's atoms hardly moved. The valence-band top and the gap of 8.12 eV are HSE06's by our DFT code for the crystal's own cell, whose atoms were relaxed likewise, but on a k-mesh and with its symmetry kept. That widened the gap by 0.01 eV.", "At each structure's end our DFT code searched for a lower electronic state, with the net spin free. The atoms were held in that search, so it can miss a state that is lower only once they have moved. For the states that count it found none more than 0.03 eV lower.", "At a charge of +4 the defect was also relaxed from the structure and spin that it has in DD-RSH-CAM, which gave no clearly lower state that it holds tightly.", "With r²SCAN, VASP also relaxed the states that are stable or nearly so in a larger supercell, of 190 atoms whose images lie 12.7 Å apart, and corrected them likewise. That changed their energies by −0.01 eV at +1, −0.01 eV at 0 and −0.06 eV at −1. HSE06 wasn't run in that cell, and its energies at those charges are given the same changes. Any other charge takes the change of the nearest one that was repeated.", "As the Fermi level rises through the gap, the defect's charge goes from +1 to 0, then −1. (+1/0) lies 2.69 eV above the valence-band top and 5.43 eV below the conduction-band bottom. (0/−1) lies 3.87 eV above the valence-band top and 4.25 eV below the conduction-band bottom.", "Counting from the valence-band top, the study from r²SCAN's energies, in HSE06's gap of 8.11 eV on r²SCAN's structure, has (+1/0) at 3.29 eV; (0/−1) at 4.26 eV.", "At a charge of +1, with three unpaired electrons and 93% of the atoms' spin on one Mn, it has 6 O at 1.86 to 1.92 Å, where Al had 6 O at 1.86 to 1.97 Å. At a charge of 0, with four unpaired electrons and 90% of the atoms' spin on one Mn, it has 6 O at 1.89 to 2.12 Å, where Al had 6 O at 1.86 to 1.97 Å. At a charge of −1, with five unpaired electrons and 88% of the atoms' spin on one Mn, it has 6 O at 1.98 to 2.21 Å, where Al had 6 O at 1.86 to 1.97 Å.", "The defect's own relaxation in HSE06 gained 0.77 eV at +4, 0.01 eV at +1, 0.01 eV at 0, 0.00 eV at −1 and 0.01 eV at −2.", "At a charge of 0 the defect can capture an electron from the conduction-band bottom, which frees 4.25 eV. The atoms then move, by 1.9 amu^½ Å in mass-weighted distance, and give 1.68 eV to phonons, so the emission peaks at 2.57 eV. Of that relaxation, 0.49 eV is the correction for the cell's size, mostly for the ions' polarisation beyond it. The motion and its forces are only those within the cell. By the forces that set off that motion, the phonons' mean energy is 87 meV, and so the Huang–Rhys factor is 19. That makes the band 0.90 eV wide at half its height in the cold, and 0.93 eV at 300 K. The two states' parabolas cross 0.98 eV up, which is the classical barrier to capture without light. Any error in HSE06's gap passes into these energies. Stiff modes rule the phonons' mean energy, so the Huang–Rhys factor is a lower bound. This isn't the light of a transition within Mn's own d or f shells, which wasn't calculated. This hybrid's light, as it's calculated here, wasn't checked against measurement.", "Where Mn has a partly filled d or f shell, its levels are less sure, since its starting structures and spins come from semilocal functionals, and a hybrid too can misplace such a shell.", "HSE06 often makes so wide a gap too narrow, by a few tenths of an eV or, in the widest, by over 2 eV, so levels may lie further from one edge or both than is given, and one just inside the true gap may be missed."], "on DD-RSH-CAM": ["Our DFT code then relaxed the perfect cell and six of the defect's structures in DD-RSH-CAM, on the same lattice. The perfect cell's atoms hardly moved. The valence-band top and the gap of 9.99 eV are DD-RSH-CAM's by our DFT code for the crystal's own cell, whose atoms were relaxed likewise, but on a k-mesh and with its symmetry kept. That widened the gap by 0.01 eV. DD-RSH-CAM's share of exact exchange falls from 100% at short range to 32% at long range, which is the inverse of the crystal's electronic permittivity, and is half way between at 0.3 Å.", "At a charge of +4 the last holes include some on the host's atoms, up to 5.4 Å from the guest. Their level of 0.87 eV is hardly deeper, if at all, than that of a hole in the perfect crystal, which we estimate at 1.51 eV. So that charge isn't counted. Whether a charge more positive than +1 is stable isn't known.", "At each structure's end our DFT code searched for a lower electronic state, with the net spin free. The atoms were held in that search, so it can miss a state that is lower only once they have moved. For the states that count it found none more than 0.03 eV lower.", "With r²SCAN, VASP also relaxed the states that are stable or nearly so in a larger supercell, of 190 atoms whose images lie 12.7 Å apart, and corrected them likewise. That changed their energies by −0.01 eV at +1, −0.01 eV at 0 and −0.06 eV at −1. DD-RSH-CAM wasn't run in that cell, and its energies at those charges are given the same changes. Any other charge takes the change of the nearest one that was repeated.", "As the Fermi level rises through the gap, the defect's charge seems to go from +4 to +1, then 0, then −1. (+4/+1) isn't settled: at a charge of +3, a further electron may well be held like the one before it, but this method can't show by how much. The charge of +1 may not be stable at all, since the state at a charge of +2 may lie lower. (+1/0) isn't settled, and came out 2.95 eV above the valence-band top and 7.04 eV below the conduction-band bottom. (0/−1) isn't settled, and came out 4.56 eV above the valence-band top and 5.43 eV below the conduction-band bottom.", "Counting from the valence-band top, the study from r²SCAN's energies, in HSE06's gap of 8.1 eV, has (+1/0) at 3.29 eV; (0/−1) at 4.26 eV. That puts (+1/0) 4.82 eV and (0/−1) 3.85 eV below HSE06's conduction-band bottom.", "At a charge of +4, with four unpaired electrons and 50% of the atoms' spin on one Mn, it has 6 O at 1.83 to 1.91 Å, where Al had 6 O at 1.86 to 1.97 Å. At a charge of +1, with three unpaired electrons and 95% of the atoms' spin on one Mn, it has 6 O at 1.86 to 1.91 Å, where Al had 6 O at 1.86 to 1.97 Å. At a charge of 0, with four unpaired electrons and 92% of the atoms' spin on one Mn, it has 6 O at 1.89 to 2.11 Å, where Al had 6 O at 1.86 to 1.97 Å. At a charge of −1, with five unpaired electrons and 90% of the atoms' spin on one Mn, it has 6 O at 1.99 to 2.21 Å, where Al had 6 O at 1.86 to 1.97 Å.", "The defect's own relaxation in DD-RSH-CAM gained 2.59 eV at +4, 0.02 eV at +1, 0.01 eV at 0, 0.01 eV at −1 and 0.11 eV at −2.", "The following capture's numbers are only for information, and aren't settled, since its level isn't. At a charge of 0 the defect can capture an electron from the conduction-band bottom, which frees 5.43 eV. The atoms then move, by 1.9 amu^½ Å in mass-weighted distance, and give 1.86 eV to phonons, so the emission peaks at 3.58 eV. Of that relaxation, 0.51 eV is the correction for the cell's size, mostly for the ions' polarisation beyond it. The motion and its forces are only those within the cell. By the forces that set off that motion, the phonons' mean energy is 90 meV, and so the Huang–Rhys factor is 21. That makes the band 0.96 eV wide at half its height in the cold, and 0.99 eV at 300 K. The two states' parabolas cross 1.7 eV up, which is the classical barrier to capture without light. Any error in DD-RSH-CAM's gap passes into these energies.", "Where Mn has a partly filled d or f shell, its levels are less sure, since its starting structures and spins come from semilocal functionals, and a hybrid too can misplace such a shell.", "These further numbers aren't settled. By DD-RSH-CAM's own states, at +4, +1, 0, −1 and −2, (+4/+1) lies 0.87 eV above the valence-band top.", "In our tests on oxides of Zn, Cd or main-group metals, DD-RSH-CAM's gap was usually wider than the measured one, in nine of them by 0.7 eV on average. So this gap may be too wide, and levels may lie nearer one edge or both than is given.", "The search can miss holes that are trapped on separate anions, and the hybrid was given a further start for them only where its notes say so, on one choice of atoms. So a state with several holes may lie lower than any here, by some tenths of an eV or more, which would move or add levels on the valence band's side."]}, "run_times": ["HSE06 single point, with a search for lower states, in our DFT code (80 atoms): 145 s on 8 vCPUs (AMD EPYC).", "HSE06 relaxation, with a search for lower states, in our DFT code (80 atoms): 60 s on 8 vCPUs (AMD EPYC).", "HSE06 band edges of the host in our DFT code (10 atoms): 10 s on 16 vCPUs (AMD EPYC).", "HSE06 relaxation of the host's own cell in our DFT code (10 atoms): 27 s on 8 vCPUs (Intel Xeon).", "HSE06 band edges of the host in our DFT code (10 atoms): 23 s on 8 vCPUs (AMD EPYC).", "HSE06 relaxation, with a search for lower states, in our DFT code, 8 runs (80 atoms): 13 to 44 s each on one H200.", "DD-RSH-CAM single point, with a search for lower states, in our DFT code (80 atoms): 190 s on 8 vCPUs (AMD EPYC).", "DD-RSH-CAM relaxation, with a search for lower states, in our DFT code (80 atoms): 142 s on 8 vCPUs (AMD EPYC).", "DD-RSH-CAM band edges of the host in our DFT code (10 atoms): 16 s on 16 vCPUs (AMD EPYC).", "DD-RSH-CAM relaxation of the host's own cell in our DFT code (10 atoms): 128 s on 8 vCPUs (Intel Xeon).", "DD-RSH-CAM band edges of the host in our DFT code (10 atoms): 110 s on 8 vCPUs (Intel Xeon).", "DD-RSH-CAM relaxation, with a search for lower states, in our DFT code, 7 runs (80 atoms): 20 to 132 s each on one H200.", "HSE06 single point, with a search for lower states, in our DFT code (80 atoms): 18 s on one H200.", "DD-RSH-CAM single point, with a search for lower states, in our DFT code (80 atoms): 25 s on one H200.", "HSE06 single point of a reference in our DFT code, 2 runs (1 to 29 atoms): 11 to 1,838 s each on 8 vCPUs (AMD EPYC).", "r²SCAN single point, with a search for lower states, in our DFT code, 4 runs (80 atoms): 42 to 88 s each on 8 vCPUs (AMD EPYC, Intel Xeon).", "r²SCAN single point of a reference in our DFT code, 2 runs (1 to 29 atoms): 3 to 104 s each on 8 vCPUs (AMD EPYC)."]}